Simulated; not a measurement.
{"formula": "Ti2PdPt5", "space_group": "Pbam", "property": "optical response and colour of a metal", "method": {"name": "r²SCAN", "program": "dft", "known_error": "In our tests on 21 metals, its reflectance near 633 nm missed the measured one by 4 percentage points in the median, but by 19 to 28 in copper, TiN and AuAl₂, and in an earlier test by 38 in VN."}, "notes": ["The spectrum is that of independent particles, without local fields or spin–orbit coupling. The free electrons' damping isn't calculated, but taken as 0.1 eV. The transitions between bands are smeared by 0.1 eV, and their lifetimes, which would smooth peaks and dips, are left out.", "A reflectance is a flat surface's at normal incidence, and the colour is that of its mirror reflection in daylight. They and ε are means over polarisations. The film is free-standing and has that mean ε, and the sunlight is AM1.5G. The sphere is far smaller than the wavelength, and a value for a range is a mean over photon energy.", "The lowest plasmon is taken as the first energy at which ε₁ rises through zero with an ε₂ under 2, or under 5 if that zero is sharp. The strongest peak of energy loss can lie far higher. Over 8 eV ε₁ often grazes zero, so the plasmon can be many eV wide, and another zero could have counted. Its energy hasn't been tested against measurement."], "values": {"unscreened_plasma_energy_of_free_electrons_eV": 2.47, "polarisation_of_plasmon_and_onset": "none, as they are those of the mean ε", "lowest_plasmon_eV": 21.96, "interband_onset_eV": null, "reflectance_percent": {"450 nm": 67, "550 nm": 62, "633 nm": 63, "650 nm": 63}, "permittivity_at_633_nm": {"ε1": 17, "ε2": 48}, "interband_ε2": {"0.5 eV": 14, "0.75 eV": 25, "1 eV": 39, "1.25 eV": 33, "1.5 eV": 32, "2 eV": 47, "3 eV": 32, "5 eV": 6.9}, "colour_CIELAB": {"L*": 83, "a*": 1, "b*": -3, "C*": 3}, "sunlight_absorbed_by_an_opaque_piece_percent": 39, "daylight_through_a_10_nm_film_percent": 8, "width_of_hyperbolic_range_eV": 0.0, "absorption_of_a_small_sphere_in_water_um2_per_um3": {"400 to 700 nm": 6.2, "700 to 1350 nm": 2.1}, "mean_interband_ε2_from_800_to_2500_nm": 30}, "structure": {"cell": {"a": 5.532, "b": 11.067, "c": 3.923}, "sites": [["Ti", "4g", 0.2477, 0.3747, 0], ["Pd", "2b", 0, 0, 0.5], ["Pt", "2d", 0, 0.5, 0.5], ["Pt", "4g", 0.2488, 0.1242, 0], ["Pt", "4h", 0.0006, 0.7498, 0.5]], "relaxed_in": "r²SCAN", "starting_structure": "a calculated one from the Alexandria database"}, "ground_state": {"method": "r²SCAN", "program": "dft", "energy_above_hull_meV_per_atom": 4, "magnetic_order": "none"}, "notes_on_the_results": {"notes": ["The free electrons' plasma energy is 2.47 eV (2.5 along a, 2.4 along b and 2.5 along c). The mean ε₁ first rises through zero at 0.35 eV, but with an ε₂ of 29 that is too damped to count as a plasmon. The lowest zero that is sharp, or has little loss, is the plasmon at 21.96 eV.", "Up to 8 eV, the mean ε₂ of the transitions between bands has local peaks of 39 at 1.0 eV and 48 at 1.9 eV. It is already over 1 at 0.3 eV, the lowest energy that is looked at, so no onset is given. A clear window, in which it stays under 1 just above the plasmon, is looked for only where the plasmon lies under 5 eV.", "The absorption of a small sphere of it in water has no strong, clear peak between 0.5 and 5 eV, but rises to 72 μm² per μm³ by 5 eV. The sphere's plasmon needs ε₁ near −3.5 and a small ε₂."]}, "run_times": {"this_property": ["r²SCAN single point with independent-particle optics (16 atoms, 252 k-points, 126-point k-mesh for the optics, 290 bands, k·p interpolation between the k-points): 15 min on 4 vCPUs (Intel Xeon)."]}}